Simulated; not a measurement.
{"formula": "Ag", "space_group": "P6_3/mmc", "property": "Seebeck coefficient against doping and temperature", "of": {"carriers": "holes"}, "method": {"name": "Boltzmann equation at a constant relaxation time, on HSE06's bands with spin–orbit coupling, as our own script fitted them to its levels and r²SCAN's", "program": "The DFT code and BoltzTraP2 26.3.1", "known_error": "In our tests on five undoped semimetals at 300 K, it had the wrong sign in two, and missed the measured coefficients by 8 to 79 μV/K, while it gave another, Fe₂VAl, a false gap of about 1 eV. In later tests with the DFT code on ScAs and WSi₂, whose bands overlap by over 1 eV, it had the right signs, and missed their small coefficients by up to 7 μV/K. Our only test on a doped crystal whose bands overlap by over 0.1 eV in r²SCAN was Cu₃SbSe₄, which is really a semiconductor, and there it missed measured coefficients by up to 370 μV/K."}, "notes": ["Each mass is that of one parabolic band with as many holes and the same conductivity or Seebeck coefficient. Those are of the holes alone, and count the undoped crystal's own among them. The Seebeck mass is null where no such band was found.", "The values without an axis are for grains of all orientations side by side.", "While one sign of carrier conducts, the coefficient depends on how the relaxation time changes with energy, and not on its length. The second set of values has scattering in proportion to the density of states, which in doped crystals missed measurements by more, nearly always falling short, and sometimes had the wrong sign. Among undoped semimetals it had the measured sign in CoSi, NbP, NbAs, TaAs and ScAs, but on r²SCAN's bands not in Fe₂VAl.", "Doping only moves the Fermi level in the static crystal's bands, which is crude at 10²¹ per cm³. Phonon drag and polarons are left out, and whether the crystal can be so doped or so heated isn't calculated."], "caution": "Some of these results are doubtful; see the notes after them.", "values": {"seebeck_coefficient_microvolt_per_K": null}, "structure": {"cell": {"a": 2.898, "c": 4.764}, "sites": [["Ag", "2c", "1/3", "2/3", 0.25]], "relaxed_in": "r²SCAN", "starting_structure": "a measured one from the Crystallography Open Database"}, "ground_state": {"method": "r²SCAN", "program": "dft", "energy_above_hull_meV_per_atom": 4, "magnetic_order": "none"}, "notes_on_the_results": {"notes": ["The fit to HSE06's levels misses by more than our check allows. The interpolation misses further points by about 47 meV and puts a band edge 751 meV beyond every calculated level, which is more than our check allows. So the figures are only a guide, and aren't counted as this crystal's values.", "The bands are r²SCAN's, corrected by a fit to HSE06's own levels at 84 k-points. Near the edges the fit misses a point that is left out of it by about 208 meV, on average.", "The bands have an overlap of 9.07 eV, against an overlap of 7.32 eV in r²SCAN with spin–orbit coupling. A narrow gap or an overlap can change much with the method, and these results with it.", "Within 0.3 eV of their top, the valence bands have maxima at H (2 valleys). Valleys with a barrier of under 15 meV between them count as one.", "BoltzTraP2 interpolated the bands from 605 k-points that symmetry leaves distinct, and misses further points in and around the overlap by about 47 meV.", "If the real crystal has a gap, even HSE06 may leave it too narrow or closed, since the structure was relaxed without one, which can move the bonds that set it.", "The undoped crystal's own electrons and holes change the coefficient by 10 μV/K or more up to 10²⁰ per cm³ at 300 K, up to 10²¹ at 600 K and up to 10²¹ at 900 K, and the second set's often at heavier doping and lower temperature too. Those values, of which some even have their sign reversed, hang on the overlap, and on giving electrons and holes the same relaxation time.", "The undoped values hang on the overlap, and the coefficient above all on the assumption that electrons and holes have the same relaxation time.", "The highest power factor is sought among the dopings of 10¹⁷ to 10²¹ per cm³ that give the coefficient the carriers' own sign, and leave the Fermi level within 0.5 eV of the overlap. At 600 and 900 K there is no such doping. At 300 K its coefficient is under 100 μV/K in size, so the carriers' own conduction of heat would leave a poor thermoelectric.", "The remaining notes are on the crystal's structure and ground state.", "r²SCAN puts another form of this element lower, and its energy above the hull is measured from that."]}, "run_times": {"this_property": ["r²SCAN+SOC single point with band energies, 6 runs (2 atoms, 1,764 k-points): from 9 s (bands at 38 k-points) to 29 s (bands at 105 k-points) on 4 vCPUs, summing to 1.9 min.", "Gaussian-process model of a hybrid's correction to the bands, 4 runs: 1 s each on 4 vCPUs (AMD EPYC), summing to 4 s.", "HSE06+SOC single point with band energies, 3 runs (2 atoms, 245 k-points, light settings): from 73 s (bands at 12 k-points) to 2.5 min (bands at 28 k-points) on 16 vCPUs (AMD EPYC), summing to 5.4 min.", "BoltzTraP2, band interpolation and Boltzmann transport (2 atoms, 12 bands, 605 irreducible k-points): 26 s on 4 vCPUs (AMD EPYC).", "BoltzTraP2, band interpolation and search for valleys (2 atoms, 12 bands, 605 irreducible k-points): 11 s on 4 vCPUs (AMD EPYC).", "Together these used 97 vCPU-minutes."]}}